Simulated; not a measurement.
{"formula": "Li2GeO3", "space_group": "Cmc2_1", "property": "Seebeck coefficient against doping and temperature", "of": {"carriers": "electrons"}, "method": {"name": "Boltzmann equation at a constant relaxation time, on r²SCAN's bands with spin–orbit coupling", "program": "The DFT code and BoltzTraP2 26.3.1", "known_error": "In our only tests with gaps over 1 eV in r²SCAN, on three oxides and TiCoSb, whose gaps reach 2.2 eV, it fell short of all 14 measured coefficients, typically by a third."}, "notes": ["BoltzTraP2 interpolated the bands from 177 k-points that symmetry leaves distinct, and misses further points near the edges by about 1 meV.", "Each mass is that of one parabolic band with as many electrons and the same conductivity or Seebeck coefficient.", "The values without an axis are for grains of all orientations side by side.", "While one sign of carrier conducts, the coefficient depends on how the relaxation time changes with energy, and not on its length. The second set of values has scattering in proportion to the density of states, which in doped crystals missed measurements by more, nearly always falling short, and sometimes had the wrong sign.", "The highest power factor is sought among the dopings of 10¹⁷ to 10²¹ per cm³ that give the coefficient the carriers' own sign, and leave the Fermi level within 0.5 eV of the gap.", "Doping only moves the Fermi level in the static crystal's bands, which is crude at 10²¹ per cm³. Phonon drag and polarons are left out, and whether the crystal can be so doped or so heated isn't calculated.", "The remaining notes are on the crystal's structure and ground state.", "The gap in r²SCAN is typically 20 to 30% too narrow, by our tests."], "caution": "Some of these results are doubtful; see the notes after them.", "values": {"net_doping_per_cm3": [1e+18, 1e+19, 1e+20, 1e+21], "seebeck_coefficient_microvolt_per_K": {"300 K": [-413, -221, -73, null], "600 K": [-504, -308, -132, null], "900 K": [-558, -361, -175, null]}, "seebeck_coefficient_with_scattering_by_density_of_states_microvolt_per_K": {"300 K": [-362, -177, -47, null], "600 K": [-453, -259, -92, null], "900 K": [-505, -309, -129, null]}, "seebeck_coefficient_by_axis_microvolt_per_K": {"a": {"300 K": [-412, -221, -73, null], "600 K": [-503, -307, -131, null], "900 K": [-556, -359, -174, null]}, "b": {"300 K": [-413, -221, -73, null], "600 K": [-503, -308, -132, null], "900 K": [-557, -360, -175, null]}, "c": {"300 K": [-413, -222, -74, null], "600 K": [-504, -309, -133, null], "900 K": [-559, -362, -177, null]}}, "conductivity_over_relaxation_time_1e18_per_ohm_m_s": {"300 K": [0.052, 0.51, 4.9, null], "600 K": [0.05, 0.5, 4.8, null], "900 K": [0.048, 0.48, 4.6, null]}, "conductivity_over_relaxation_time_by_axis_1e18_per_ohm_m_s": {"a": {"300 K": [0.048, 0.47, 4.5, null], "600 K": [0.046, 0.45, 4.4, null], "900 K": [0.044, 0.44, 4.2, null]}, "b": {"300 K": [0.049, 0.49, 4.7, null], "600 K": [0.048, 0.47, 4.6, null], "900 K": [0.046, 0.46, 4.4, null]}, "c": {"300 K": [0.058, 0.58, 5.6, null], "600 K": [0.056, 0.56, 5.4, null], "900 K": [0.055, 0.54, 5.3, null]}}, "fermi_level_above_the_conduction_band_bottom_eV": {"300 K": [-0.06, 0.01, 0.14, null], "600 K": [-0.17, -0.05, 0.12, null], "900 K": [-0.31, -0.13, 0.09, null]}, "conductivity_mass_in_electron_masses": {"300 K": [0.54, 0.55, 0.57, null], "600 K": [0.57, 0.57, 0.59, null], "900 K": [0.59, 0.59, 0.61, null]}, "seebeck_mass_in_electron_masses": {"300 K": [0.53, 0.53, 0.55, null], "600 K": [0.54, 0.54, 0.55, null], "900 K": [0.55, 0.55, 0.56, null]}, "highest_power_factor_over_relaxation_time_1e10_W_per_m_K2_s": {"300 K": 3.0, "600 K": 8.3, "900 K": 15}, "doping_at_that_power_factor_per_cm3": {"300 K": 4e+19, "600 K": 1e+20, "900 K": 2e+20}, "seebeck_coefficient_at_that_power_factor_microvolt_per_K": {"300 K": -130, "600 K": -134, "900 K": -138}, "gap_of_these_bands_eV": 4.48}, "structure": {"cell": {"a": 9.583, "b": 5.449, "c": 4.852}, "sites": [["Li", "8b", 0.1755, 0.158, 0], ["Ge", "4a", 0, 0.3209, 0.4912], ["O", "4a", 0, 0.3655, 0.8621], ["O", "8b", 0.1532, 0.1813, 0.3974]], "relaxed_in": "r²SCAN", "starting_structure": "a measured one from the Crystallography Open Database"}, "ground_state": {"method": "r²SCAN", "program": "dft", "energy_above_hull_meV_per_atom": 5, "magnetic_order": "none"}, "notes_on_the_results": {"notes": ["The bands have a gap of 4.48 eV, against a gap of 4.48 eV without spin–orbit coupling.", "Within 0.3 eV of their bottom, the conduction bands have minima at Γ (one valley).", "A null Seebeck coefficient at one doping is where the Fermi level would lie over 0.5 eV beyond the gap, which wasn't calculated.", "The remaining notes are on the crystal's structure and ground state.", "The crystal lies 5 meV per atom above another structure of this formula, one built by analogy with a form of Li₂SnO₃, in space group C2/c."]}, "run_times": {"this_property": ["r²SCAN+SOC single point with band energies, 2 runs (12 atoms, 96 k-points): 27 s (bands at 25 k-points) and 34 s (bands at 60 k-points) on 4 vCPUs (Intel Xeon).", "r²SCAN+SOC single point with band energies (12 atoms, 96 k-points, bands at 132 k-points): 21 s on 16 vCPUs (AMD EPYC).", "BoltzTraP2, band interpolation and Boltzmann transport (12 atoms, 18 bands, 177 irreducible k-points): 10 s on 4 vCPUs (AMD EPYC).", "BoltzTraP2, band interpolation and search for valleys (12 atoms, 18 bands, 177 irreducible k-points): 3 s on 4 vCPUs (Intel Xeon).", "Together these used 11 vCPU-minutes."]}}